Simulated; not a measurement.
{"formula": "CsTlCoBr4", "space_group": "P2_1/m", "property": "magnetic ground state among collinear orders", "method": {"name": "r²SCAN+U+rVV10 (U = 2.3 eV on Co)", "program": "dft", "known_error": "On oxides and halides with a U in our tests, it told rightly whether a magnet has a net moment or is an antiferromagnet in 158 of 184, missed measured ordered moments by 0.3 μB on average, and gave an order to 10 of 11 that really have none. Its competing phases and elements may have used any of our builds. Put on one zero, their energies agreed within 0.13 meV per atom in nine of ten, but about one magnetic run in fifty ended in another state."}, "notes": ["The moments are spins alone, and a site's is that within a sphere whose radius is about 0.4 of its atom's shortest bond.", "A label such as Br1 counts that element's sites, in the structure's order.", "The values with spin–orbit coupling rest on a further run, with no atom moved and the spins started along c. All the others leave it out.", "In our tests on five chlorides and bromides, the gap in r²SCAN with a U was up to 1.5 eV too narrow."], "caution": "Some of these results are doubtful; see the notes after them.", "structure": {"cell": {"a": 6.661, "b": 7.46, "c": 10.373, "beta": 112.95}, "sites": [["Cs", "2e", 0.1696, 0.25, 0.4054], ["Tl", "2e", 0.3109, 0.25, 0.972], ["Co", "2e", 0.6711, 0.25, 0.7888], ["Br", "2e", 0.8716, 0.25, 0.0401], ["Br", "2e", 0.8936, 0.25, 0.6546], ["Br", "4f", 0.4438, -0.012, 0.7311]], "relaxed_in": "r²SCAN+U+rVV10 (U = 2.3 eV on Co)", "starting_structure": "a calculated one from the Alexandria database"}, "values": {"magnetic_order": "antiferromagnetic", "kind_of_order_is_decided_in_this_method": true, "net_moment_μB_per_formula_unit": 0.0, "site_moments_μB": {"Co": [2.58, -2.58], "Br1": [0.04, -0.04], "Br2": [0.04, -0.04], "Br3": [0.04, -0.04]}, "with_spin_orbit": {"sizes_of_spin_moments_μB": {"Co": 2.58}}, "without_it_on_the_same_k_points": {"sizes_of_spin_moments_μB": {"Co": 2.58}}, "list_of_orders": [{"order": "the ground state's order (spins opposed in half of the Co–Co pairs at 6.11 Å and 3/4 at 6.66 Å)", "energy_meV_per_magnetic_atom": -2.1}, {"order": "spins opposed in half of the Co–Co pairs at 6.11 Å and 1/4 at 6.66 Å", "energy_meV_per_magnetic_atom": -1.9}, {"order": "spins opposed in none of the Co–Co pairs at 6.11 Å and all at 6.66 Å", "energy_meV_per_magnetic_atom": -1.0}, {"order": "spins opposed in all of the Co–Co pairs at 6.11 Å and half at 6.66 Å", "energy_meV_per_magnetic_atom": -0.8}, {"order": "parallel spins", "energy_meV_per_magnetic_atom": 0}]}, "ground_state": {"method": "r²SCAN+U+rVV10", "program": "dft", "energy_above_hull_meV_per_atom": 5}, "notes_on_the_results": {"notes": ["By their coarse meshes of k-points, the list's energies can be several meV off.", "Spins are opposed in half of the Co–Co pairs at 6.11 Å and in 3/4 at 6.66 Å. The spins form (111) layers 1.6 to 2.2 Å apart, two up and two down. With its spins parallel, the net moment is 3.00 μB per formula unit, which counts the spin outside the spheres too.", "This is the lowest state found from 16 collinear starts. The list's distances and energies, per Co, are from rougher runs with fewer k-points, on the structure relaxed from parallel spins. With the full k-points, and relaxed only where that promised a gain, this state lies 2.1 meV per Co below parallel spins. Relaxing this order promised next to no gain, so its structure is the one to which the parallel start relaxed. The list leaves out further states, from −0.7 up.", "The electrons with a U may settle in several states, and this is the lowest that a search found in this cell."]}}